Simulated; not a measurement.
{"formula": "CoRuF5", "space_group": "C2/c", "property": "altermagnetism and spin splitting", "method": {"name": "r²SCAN+U (U = 2.3 eV on Co)", "program": "dft", "known_error": "Its classing of a given order agreed with a second analysis for all 137 antiferromagnets in our tests, so it is as sure as the calculated order and structure."}, "notes": ["These values belong to the calculated collinear order, which may well not be the real one, and another order would have others.", "The remaining notes are on the crystal's structure and ground state.", "r²SCAN+U can choose the wrong magnetic order, or give one to a crystal that really has none."], "caution": "The crystal's structure or ground state is in some doubt; see the notes after the results.", "structure": {"cell": {"a": 8.572, "b": 6.304, "c": 7.428, "beta": 114.78}, "sites": [["Co", "4e", 0, 0.4719, 0.25], ["Ru", "4a", 0, 0, 0], ["F", "4e", 0, 0.1315, 0.25], ["F", "8f", 0.0295, 0.3055, 0.961], ["F", "8f", 0.2513, 0.4557, 0.3577]], "relaxed_in": "r²SCAN+U (U = 2.3 eV on Co)", "starting_structure": "a calculated one from the Alexandria database"}, "values": {"is_altermagnet": false, "largest_spin_moment_within_a_sphere_μB": 2.61, "best_other_order_less_best_altermagnet_meV_per_magnetic_atom": -1.1}, "ground_state": {"method": "r²SCAN+U", "program": "dft", "energy_above_hull_meV_per_atom": 75, "magnetic_order": "antiferromagnetic", "kind_of_order_is_decided_in_this_method": false}, "notes_on_the_results": {"notes": ["In the calculated order, spins are opposed in half of the Co–Ru pairs at 3.51 Å and in all of the Ru–Ru pairs at 3.71 Å. The real crystal's pattern can be another.", "It isn't an altermagnet, since a translation takes one spin's atoms to the other's, which makes the two spins' bands the same at every k-point. Of the orders that were searched, the best altermagnet lies 1.1 meV per Co or Ru atom higher. That compares the best order of each sort on the structure and k-points of the search's rougher runs, and so leaves out what each gains by relaxing.", "The remaining notes are on the crystal's structure and ground state.", "The magnetic order is undecided, since the lowest states are too close to rank with confidence.", "The gap depends on the order: in r²SCAN+U and on the same k-points, another state, with a net moment of 4.0 μB per formula unit, has a gap that is 0.14 eV narrower.", "The crystal has moments on Ru, which has no U, and in our tests on such compounds the gap in r²SCAN+U was typically a third of HSE06's.", "The ground state leaves out spin–orbit coupling, which is strong on Ru, and can change or remove the moments, and with them the order and any gap."]}}